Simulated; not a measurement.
{"material": "P4₂/nmc Nb₄O₅(100) on I4₁/amd Zr₉S₂(110)", "family": "joints between two conductors", "design": {"substrate": "Zr9S2", "film": "Nb4O5", "fit": 1}, "method": "One abrupt interface between two stoichiometric slabs in vacuum, at 0 K, with the film strained to the substrate. Indices are on the axes of each space group's standard setting. Each crystal was relaxed beforehand in r²SCAN+rVV10 in VASP. The learned potential PET-MAD ranked its faces and endings, and with D3 chose the arrangement, and but for magnetic metals and some other magnets set the film's thinning and inner displacements and each slab's far face, which DFT holds as they are. r²SCAN+rVV10 in our DFT code (PAW, 480 eV, dipole correction) relaxed up to 6 Å on each side of the interface, and the same atoms of each slab alone, for up to three pairs of endings. The values are those of the pair with the highest work of separation less the cost of its two cuts, which is the potential's less what the bare slabs gain in DFT.", "check_against_measurements": {"summary": "The works were compared with published values for 30 pairs. The 6 pairs of solid elements, whose values rest on estimated surface energies, were 0.27 J/m² off (root mean square), but the 24 of a metal on a carbide, nitride or boride, mostly measured as liquid drops and then raised by 28% (the median by which the solid metals' calculated surface energies exceed their liquids' measured surface tensions), were 1.3 J/m² too high on average, and their differences hardly beat predicting none (1.15 against 1.26 J/m²). The work functions of 41 faces, nearly all of elements, were 0.31 eV off, and 0.11 eV too low on average. Works between other compounds, and the distance, are unchecked. About a fifth of the library was added after this comparison: most of its magnets, ordered alloys and semimetals, every crystal of over 24 atoms, and those with Pr, Nd or a noble gas.", "properties": {"work of separation": {"bar": "missed, with an error in a change of 1.18 J/m², against a bar of 0.45 and 1.44 for predicting no change", "least_change_taken_as_resolved": "1.45 J/m²"}, "contact potential": {"bar": "missed, with an error in a change of 0.41 eV, against a bar of 0.30 and 0.82 for predicting no change", "least_change_taken_as_resolved": "0.45 eV"}}}, "warnings": ["Only those faces of Zr₉S₂ that have small cells were tried, so it may have one of lower energy.", "Nothing tests how far the two crystals would react in time, or whether this interface could be grown. Other faces, endings or oxygen contents can give very different values."], "caution": "Some of these results are doubtful; see the notes after them.", "substrate": {"formula": "Zr9S2", "space_group": "I4_1/amd", "lattice_lengths_A": [9.785, 9.785, 19.189], "face": "(110)", "cells_in_the_ending": 1, "outer_planes_before_relaxing": "Zr₄, Zr₂ at 0.5 Å, Zr₂ at 0.9 Å, Zr₄ at 1.3 Å", "on_the_relaxed_bare_face": "each element's outermost atom lies at a depth of 0.0 Å for Zr and 2.1 Å for S", "bare_work_function_eV": 3.53}, "film": {"formula": "Nb4O5", "space_group": "P4_2/nmc", "lattice_lengths_A": [6.645, 6.645, 4.8], "face": "(100)", "cells_in_the_ending": 1, "outer_planes_before_relaxing": "Nb₂O, NbO₂ at 1.4 Å, NbO₂ at 1.9 Å", "on_the_relaxed_bare_face": "each element's outermost atom lies at a depth of 0.0 Å for O and 1.4 Å for Nb", "note": "The lattice lengths are the unstrained crystal's, and the bare levels the strained film's.", "bare_work_function_eV": 4.44}, "fit": "4 cells of Nb₄O₅(100) on 1 of Zr₉S₂(110), with [012] along [1-11], in 132.8 Å² and 232 atoms; the film is strained by +4.1% and −0.1% in the plane and −1.5% along its normal", "values": {"work_of_separation_J_per_m2": 3.79, "shortest_distance_across_A": 2.1, "contact_potential_eV": 0.91}, "standard_errors": {"work_of_separation_J_per_m2": 0.05, "contact_potential_eV": 0.15, "shortest_distance_across_A": 0.02}, "definitions": {"work_of_separation_J_per_m2": "The energy to part the interface into two relaxed slabs, with the film still strained.", "shortest_distance_across_A": "The shortest distance between an atom of the substrate and one of the film.", "contact_potential_eV": "The film's work function less the substrate's, on the bare faces that join.", "standard_errors": "Rough allowances for tied endings, a field in a slab, charge in r²SCAN's bands or a semimetal's gap on the k-mesh. They aren't statistical, and leave out the method's own error."}, "search": ["the learned potential PET-MAD, with D3's dispersion, relaxed 72 placings of 9 pairs of endings, and has a work of separation of 3.91 J/m² for this one", "Zr₉S₂ ends, before relaxing and in one cell of its face, in Zr₄, Zr₂ at 0.5 Å, Zr₂ at 0.9 Å, Zr₄ at 1.3 Å", "Nb₄O₅ ends, before relaxing and in one cell of its face, in Nb₂O, NbO₂ at 1.4 Å, NbO₂ at 1.9 Å"], "other_endings": ["in the same DFT with Nb₄O₅ ending in NbO₂, Nb₂O at 1.4 Å, NbO₂ at 2.8 Å, which ranks 0.08 J/m² behind: contact potential +0.61 eV and work of separation 3.69 J/m², with a bare work function of 4.14 eV for Nb₄O₅ and O–Zr nearest across (its joined cell's furthest atom, of O, moved 1.53 Å; less sure, for a rearranged joined cell and the start of a reaction or of mixing)", "in the same DFT with Nb₄O₅ ending in NbO₂, NbO₂ at 0.6 Å, Nb₂O at 2.0 Å, which ranks 0.58 J/m² behind: contact potential +0.14 eV and work of separation 3.28 J/m², with a bare work function of 3.67 eV for Nb₄O₅ and O–Zr nearest across (its joined cell's furthest atom, of O, moved 0.94 Å)", "another pair of endings ties with the first, in this ranking or in the potential's alone, so its values could have come first"], "bonding": "shortest distance across 2.10 Å (O–Zr, the film's atom first); contacts within 1.17 times their covalent radii and 0.7 Å of both atoms' shortest: O–Zr 9.8 per nm² at 2.10–2.77 Å, Nb–Zr 18.8 per nm² at 2.53–3.56 Å", "structure": {"cell_A": [[11.829, 0.0, 0.0], [-3.735, 11.224, 0.0], [0.0, 0.0, 40.32]], "symbols": "Zr Zr S Zr Zr S S S Zr Zr Zr Zr Zr Zr Zr Zr Zr Zr Zr Zr Zr Zr Zr Zr S Zr Zr S S S Zr Zr Zr Zr Zr Zr Zr Zr Zr Zr Zr Zr Zr Zr Zr Zr S Zr Zr S S S Zr Zr Zr Zr Zr Zr Zr Zr Zr Zr Zr Zr Zr Zr Zr Zr S Zr Zr S S S Zr Zr Zr Zr Zr Zr Zr Zr Zr Zr Zr Zr Zr Zr Nb O O O O Nb Nb Nb O Nb O O O O Nb Nb Nb O Nb O O O O Nb Nb Nb O Nb O O O O Nb Nb Nb O Nb O O O O Nb Nb Nb O Nb O O O O Nb Nb Nb O Nb O O O O Nb Nb Nb O Nb O O O O Nb Nb Nb O Nb O O O O Nb Nb Nb O Nb O O O O Nb Nb Nb O Nb O O O O Nb Nb Nb O Nb O O O O Nb Nb Nb O Nb O O O O Nb Nb Nb O Nb O O O O Nb Nb Nb O Nb O O O O Nb Nb Nb O Nb O O O O Nb Nb Nb O", "substrate_atoms": 88, "positions_from_the_learned_potential_A": [[0.34, 4.35, 7.35], [7.76, 6.86, 7.35], [5.92, 0.0, 7.4], [2.13, 6.82, 7.76], [5.95, 4.4, 7.75], [1.93, 2.4, 7.57], [6.16, 8.81, 7.56], [9.96, 5.61, 7.95], [3.73, 9.38, 8.15], [4.36, 1.85, 8.16], [-2.02, 11.13, 8.76], [10.1, 0.1, 8.76], [9.57, 3.21, 8.95], [-1.48, 8.01, 8.96], [5.17, 6.75, 9.15], [2.93, 4.47, 9.16], [0.93, 10.14, 9.48], [7.17, 1.09, 9.48], [0.51, 2.46, 9.93], [7.58, 8.77, 9.92], [8.17, 5.63, 10.04], [-0.06, 5.6, 10.03], [2.4, 7.42, 10.56], [5.7, 3.8, 10.56], [8.09, 11.22, 10.77], [4.27, 9.8, 11.01], [3.83, 1.43, 11.01], [8.11, 3.07, 11.1], [-0.01, 8.16, 11.1], [4.05, 5.61, 11.39], [9.62, 1.04, 11.56], [-1.53, 10.18, 11.56], [9.39, 7.27, 12.11], [-1.29, 3.96, 12.11], [1.86, 4.38, 12.28], [6.23, 6.84, 12.27], [6.53, 1.43, 12.59], [1.57, 9.79, 12.59], [7.48, 9.79, 13.01], [0.61, 1.43, 13.01], [0.32, 6.84, 13.34], [7.77, 4.39, 13.34], [4.6, 3.96, 13.52], [3.49, 7.26, 13.52], [4.41, 10.22, 14.04], [3.68, 1.0, 14.04], [-1.87, 5.61, 14.23], [9.74, 1.51, 14.53], [-1.64, 9.72, 14.53], [5.89, 8.17, 14.53], [2.2, 3.05, 14.53], [2.18, 11.22, 14.84], [-0.19, 3.82, 15.06], [8.32, 7.41, 15.03], [5.81, 5.62, 15.54], [2.32, 5.65, 15.54], [1.66, 8.75, 15.71], [6.36, 2.51, 15.65], [1.21, 1.03, 16.1], [6.98, 10.14, 16.06], [8.8, 4.58, 16.46], [-0.67, 6.61, 16.53], [4.53, 8.09, 16.75], [3.57, 3.22, 16.77], [0.39, 11.2, 16.95], [7.64, 0.07, 16.82], [10.19, 1.84, 17.49], [-1.99, 9.4, 17.61], [4.17, 5.66, 17.73], [0.35, 4.05, 18.17], [7.89, 7.07, 17.98], [0.37, 8.61, 18.13], [7.74, 2.6, 17.89], [8.04, 11.21, 18.25], [1.91, 6.58, 18.52], [6.35, 4.63, 18.65], [5.19, 1.78, 18.77], [2.75, 9.46, 18.79], [5.62, 10.15, 18.94], [2.19, 1.02, 19.31], [-1.12, 6.89, 19.7], [9.47, 4.04, 19.65], [3.31, 4.02, 19.85], [5.04, 7.1, 20.06], [7.54, 0.97, 19.94], [0.48, 9.94, 20.68], [7.82, 9.06, 19.87], [11.24, 1.45, 20.47], [3.0, 3.8, 32.65], [5.08, 0.02, 32.97], [7.24, 3.02, 32.97], [3.3, 1.84, 32.54], [4.96, 4.13, 32.54], [1.26, 0.8, 32.44], [6.46, 3.87, 31.24], [4.03, 0.5, 31.24], [5.96, 1.67, 31.13], [1.27, 0.79, 29.84], [3.23, 1.78, 29.78], [5.0, 4.23, 29.77], [4.94, 0.01, 29.34], [7.21, 3.16, 29.35], [3.01, 3.8, 29.23], [5.74, 3.54, 27.92], [4.11, 1.28, 27.93], [2.16, 0.14, 27.93], [3.0, 3.81, 26.56], [1.21, 11.2, 26.53], [7.25, 3.17, 26.53], [3.25, 1.79, 26.07], [5.0, 4.21, 26.06], [1.3, 0.79, 26.03], [6.51, 3.81, 24.68], [4.03, 0.49, 24.67], [6.02, 1.57, 24.66], [1.33, 0.83, 23.33], [3.23, 1.86, 23.31], [4.95, 4.21, 23.35], [1.08, 11.13, 22.72], [7.26, 3.09, 22.84], [2.96, 3.89, 22.74], [5.85, 3.82, 21.52], [4.22, 1.58, 21.5], [2.61, 0.1, 21.19], [6.89, 0.99, 32.65], [5.24, 8.44, 32.97], [11.13, 0.21, 32.97], [3.46, 10.25, 32.54], [8.85, 1.33, 32.54], [1.41, 9.21, 32.44], [10.35, 1.06, 31.24], [4.19, 8.92, 31.24], [6.11, 10.09, 31.13], [1.43, 9.2, 29.84], [3.38, 10.19, 29.78], [8.89, 1.42, 29.77], [5.09, 8.42, 29.34], [11.11, 0.36, 29.35], [6.9, 0.99, 29.23], [9.64, 0.74, 27.92], [4.26, 9.7, 27.93], [2.32, 8.56, 27.93], [6.89, 1.0, 26.56], [5.1, 8.39, 26.53], [11.14, 0.36, 26.53], [3.4, 10.19, 26.07], [8.9, 1.39, 26.05], [1.46, 9.18, 26.09], [10.41, 1.03, 24.63], [4.21, 8.85, 24.68], [6.32, 9.99, 24.53], [1.44, 9.15, 23.46], [3.29, 10.21, 23.42], [8.84, 1.34, 23.31], [4.98, 8.23, 22.74], [11.22, 0.66, 22.63], [6.73, 0.98, 22.78], [9.34, 0.11, 21.73], [3.74, 9.44, 21.55], [3.0, 7.78, 20.2], [-0.89, 6.6, 32.65], [1.19, 2.83, 32.97], [3.35, 5.83, 32.97], [-0.59, 4.64, 32.54], [1.07, 6.94, 32.54], [9.19, 3.6, 32.44], [2.57, 6.67, 31.24], [0.14, 3.31, 31.24], [2.07, 4.48, 31.13], [9.21, 3.59, 29.84], [-0.67, 4.58, 29.78], [1.1, 7.03, 29.77], [1.04, 2.81, 29.34], [3.32, 5.97, 29.35], [-0.88, 6.6, 29.23], [1.85, 6.35, 27.92], [0.21, 4.09, 27.93], [10.1, 2.95, 27.93], [-0.89, 6.61, 26.56], [1.05, 2.78, 26.53], [3.36, 5.97, 26.53], [-0.63, 4.6, 26.06], [1.1, 7.03, 26.1], [9.27, 3.56, 26.02], [2.58, 6.66, 24.72], [0.2, 3.36, 24.61], [2.11, 4.41, 24.68], [9.29, 3.52, 23.31], [-0.6, 4.69, 23.24], [0.99, 7.05, 23.39], [1.05, 2.87, 22.71], [3.31, 6.0, 22.89], [-0.98, 6.68, 22.7], [1.88, 6.67, 21.56], [0.4, 4.37, 21.25], [10.37, 3.18, 21.33], [7.05, 9.41, 32.65], [9.13, 5.63, 32.97], [-0.54, 8.63, 32.97], [7.35, 7.45, 32.54], [-2.83, 9.74, 32.54], [5.3, 6.41, 32.44], [-1.32, 9.48, 31.24], [8.08, 6.11, 31.24], [-1.83, 7.28, 31.13], [5.32, 6.4, 29.84], [7.27, 7.39, 29.78], [-2.79, 9.84, 29.77], [8.98, 5.62, 29.34], [-0.57, 8.77, 29.35], [7.06, 9.41, 29.23], [-2.04, 9.15, 27.92], [8.15, 6.9, 27.93], [6.21, 5.76, 27.93], [7.05, 9.42, 26.56], [8.99, 5.59, 26.53], [-0.53, 8.78, 26.53], [7.3, 7.39, 26.03], [-2.79, 9.83, 26.07], [5.38, 6.36, 26.03], [-1.33, 9.49, 24.67], [8.13, 6.05, 24.65], [-1.74, 7.23, 24.6], [5.36, 6.28, 23.36], [7.24, 7.23, 23.15], [-2.88, 9.92, 23.31], [9.0, 5.52, 22.8], [-0.57, 8.9, 22.77], [7.04, 9.2, 22.72], [-2.15, 9.18, 21.45], [7.88, 6.39, 21.26], [7.58, 4.41, 20.46]], "relaxed_positions_A": [[0.34, 4.35, 7.35], [7.76, 6.86, 7.35], [5.92, 0.0, 7.4], [2.13, 6.82, 7.76], [5.95, 4.4, 7.75], [1.93, 2.4, 7.57], [6.16, 8.81, 7.56], [9.96, 5.61, 7.95], [3.73, 9.38, 8.15], [4.36, 1.85, 8.16], [-2.02, 11.13, 8.76], [10.1, 0.1, 8.76], [9.57, 3.21, 8.95], [-1.48, 8.01, 8.96], [5.17, 6.75, 9.15], [2.93, 4.47, 9.16], [0.93, 10.14, 9.48], [7.17, 1.09, 9.48], [0.51, 2.46, 9.93], [7.58, 8.77, 9.92], [8.17, 5.63, 10.04], [-0.06, 5.6, 10.03], [2.4, 7.42, 10.56], [5.7, 3.8, 10.56], [8.09, 11.22, 10.77], [4.27, 9.8, 11.01], [3.83, 1.43, 11.01], [8.11, 3.07, 11.1], [-0.01, 8.16, 11.1], [4.05, 5.61, 11.39], [9.62, 1.04, 11.56], [-1.53, 10.18, 11.56], [9.39, 7.27, 12.11], [-1.29, 3.96, 12.11], [1.86, 4.38, 12.28], [6.23, 6.84, 12.27], [6.53, 1.43, 12.59], [1.57, 9.79, 12.59], [7.48, 9.79, 13.01], [0.61, 1.43, 13.01], [0.32, 6.84, 13.34], [7.77, 4.39, 13.34], [4.6, 3.96, 13.52], [3.49, 7.26, 13.52], [4.41, 10.22, 14.04], [3.68, 1.0, 14.04], [-1.87, 5.61, 14.23], [9.74, 1.51, 14.53], [-1.64, 9.72, 14.53], [5.89, 8.17, 14.53], [2.2, 3.05, 14.53], [2.18, 11.22, 14.84], [-0.21, 3.79, 15.08], [8.32, 7.4, 15.03], [5.82, 5.62, 15.56], [2.3, 5.63, 15.59], [1.69, 8.73, 15.7], [6.36, 2.52, 15.66], [1.2, 1.03, 16.09], [6.99, 10.16, 16.05], [8.81, 4.59, 16.47], [-0.67, 6.6, 16.55], [4.52, 8.09, 16.75], [3.58, 3.2, 16.76], [0.39, 11.16, 16.92], [7.62, 0.05, 16.81], [10.17, 1.84, 17.49], [-2.03, 9.41, 17.65], [4.16, 5.67, 17.76], [0.32, 4.03, 18.11], [7.87, 7.07, 17.96], [0.35, 8.59, 18.12], [7.75, 2.63, 17.9], [8.02, 11.23, 18.27], [1.88, 6.56, 18.56], [6.34, 4.63, 18.66], [5.16, 1.74, 18.83], [2.72, 9.44, 18.78], [5.57, 10.16, 18.96], [2.15, 1.06, 19.37], [-1.17, 6.96, 19.68], [9.45, 4.09, 19.67], [3.34, 4.02, 19.83], [4.96, 7.09, 20.14], [7.55, 0.98, 19.89], [0.37, 9.95, 20.67], [7.72, 9.02, 19.86], [11.17, 1.42, 20.56], [3.0, 3.84, 32.66], [5.08, 0.06, 32.99], [7.24, 3.06, 32.98], [3.3, 1.88, 32.56], [4.95, 4.17, 32.55], [1.25, 0.84, 32.45], [6.45, 3.91, 31.26], [4.03, 0.54, 31.26], [5.95, 1.71, 31.14], [1.26, 0.83, 29.85], [3.22, 1.82, 29.79], [4.99, 4.27, 29.79], [4.93, 0.05, 29.36], [7.21, 3.2, 29.36], [3.01, 3.84, 29.25], [5.74, 3.58, 27.94], [4.1, 1.32, 27.94], [2.16, 0.18, 27.94], [2.99, 3.85, 26.58], [1.2, 11.24, 26.54], [7.24, 3.21, 26.54], [3.24, 1.82, 26.07], [5.0, 4.25, 26.08], [1.29, 0.83, 26.02], [6.49, 3.87, 24.71], [4.02, 0.53, 24.67], [6.02, 1.63, 24.67], [1.29, 0.87, 23.32], [3.2, 1.89, 23.33], [4.94, 4.25, 23.37], [1.1, 11.16, 22.71], [7.23, 3.17, 22.87], [2.94, 3.93, 22.74], [5.81, 3.8, 21.54], [4.19, 1.56, 21.51], [2.53, 0.08, 21.29], [6.89, 1.03, 32.66], [5.23, 8.48, 32.99], [11.13, 0.25, 32.98], [3.45, 10.29, 32.56], [8.84, 1.37, 32.55], [1.4, 9.25, 32.45], [10.34, 1.1, 31.26], [4.18, 8.96, 31.26], [6.11, 10.13, 31.14], [1.42, 9.24, 29.85], [3.38, 10.23, 29.79], [8.88, 1.46, 29.79], [5.08, 8.46, 29.36], [11.1, 0.4, 29.36], [6.9, 1.03, 29.25], [9.63, 0.78, 27.94], [4.25, 9.74, 27.94], [2.31, 8.6, 27.94], [6.89, 1.04, 26.58], [5.09, 8.43, 26.54], [11.13, 0.4, 26.54], [3.4, 10.22, 26.08], [8.9, 1.44, 26.07], [1.45, 9.22, 26.09], [10.39, 1.1, 24.64], [4.2, 8.9, 24.68], [6.23, 10.0, 24.48], [1.42, 9.19, 23.46], [3.26, 10.23, 23.44], [8.81, 1.43, 23.34], [4.98, 8.22, 22.68], [11.18, 0.65, 22.67], [6.74, 1.07, 22.79], [9.25, 0.16, 21.77], [3.74, 9.46, 21.57], [2.97, 7.82, 20.22], [-0.9, 6.64, 32.66], [1.18, 2.87, 32.99], [3.34, 5.87, 32.98], [-0.59, 4.68, 32.56], [1.06, 6.98, 32.55], [9.19, 3.64, 32.45], [2.56, 6.71, 31.26], [0.13, 3.35, 31.26], [2.06, 4.52, 31.14], [9.2, 3.63, 29.85], [-0.67, 4.62, 29.79], [1.1, 7.07, 29.79], [1.04, 2.85, 29.36], [3.32, 6.01, 29.36], [-0.89, 6.64, 29.25], [1.85, 6.39, 27.94], [0.21, 4.13, 27.94], [10.09, 2.99, 27.94], [-0.9, 6.65, 26.58], [1.04, 2.82, 26.54], [3.35, 6.01, 26.54], [-0.64, 4.64, 26.06], [1.09, 7.06, 26.1], [9.26, 3.61, 26.03], [2.57, 6.7, 24.72], [0.17, 3.38, 24.62], [2.13, 4.47, 24.65], [9.26, 3.59, 23.34], [-0.63, 4.72, 23.22], [0.98, 7.08, 23.41], [1.01, 2.9, 22.73], [3.3, 6.05, 22.89], [-1.0, 6.71, 22.7], [1.83, 6.69, 21.58], [0.4, 4.34, 21.25], [10.35, 3.19, 21.35], [7.04, 9.45, 32.66], [9.12, 5.68, 32.99], [-0.55, 8.67, 32.98], [7.34, 7.49, 32.56], [-2.83, 9.78, 32.55], [5.3, 6.45, 32.45], [-1.33, 9.52, 31.26], [8.07, 6.15, 31.26], [-1.83, 7.32, 31.14], [5.31, 6.44, 29.85], [7.27, 7.43, 29.79], [-2.79, 9.88, 29.79], [8.98, 5.66, 29.36], [-0.57, 8.81, 29.36], [7.05, 9.45, 29.25], [-2.04, 9.2, 27.94], [8.15, 6.94, 27.94], [6.2, 5.8, 27.94], [7.04, 9.46, 26.58], [8.98, 5.63, 26.54], [-0.54, 8.82, 26.54], [7.29, 7.43, 26.05], [-2.79, 9.88, 26.07], [5.36, 6.4, 26.05], [-1.33, 9.53, 24.68], [8.1, 6.09, 24.68], [-1.76, 7.27, 24.6], [5.34, 6.32, 23.37], [7.21, 7.27, 23.18], [-2.9, 9.93, 23.31], [8.97, 5.59, 22.84], [-0.56, 8.94, 22.78], [7.01, 9.23, 22.68], [-2.18, 9.18, 21.49], [7.87, 6.41, 21.28], [7.55, 4.46, 20.49]], "largest_force_eV_per_A": 0.071}, "notes_on_the_results": {"warnings": ["The joined cell has rearranged, moving an atom of Zr in Zr₉S₂ by 1.2 Å and an atom of O in Nb₄O₅ by 2.1 Å, and another search could end elsewhere.", "Alone, the slab of Nb₄O₅ has rearranged, moving an atom of O by 2.0 Å. Its bare levels are that slab's, and the work is measured against it."]}, "run_times": ["structure search with the learned potential PET-MAD and D3 (232 atoms): 2,188 s on 16 vCPUs (AMD EPYC).", "r²SCAN+rVV10 relaxation of a slab in our DFT code, 7 runs (88 to 232 atoms): 184 to 3,009 s each on 16 vCPUs (AMD EPYC, Intel Xeon).", "r²SCAN+rVV10 single point of a slab in our DFT code, 3 runs (232 atoms): 412 to 539 s each on 60 vCPUs (Intel Xeon).", "r²SCAN+rVV10 single point of a slab in our DFT code, 4 runs (88 to 144 atoms): 202 to 322 s each on 16 vCPUs (AMD EPYC, Intel Xeon)."]}